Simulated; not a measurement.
{"material": "amorphous SiO₂/largely crystalline HfO₂ with an oxide layer of 75% Nb and 25% Mo", "family": "dipole layers between amorphous silica and largely crystalline hafnia", "design": {"dopant": "Mo", "codopant": "Nb", "share": 75}, "added_cations_1e14_per_cm2": {"Mo": 1.81, "Nb": 5.44}, "method": "Learned potentials made this structure. NEP89 quenched the two films, and PET-MAD relaxed them, and then, with every mass set to 25 u, melted the middle of the stack at 5000 K, held it at 3200 K for 4.5 ps, cooled it to 1400 K in 9 ps and then to 100 K, and relaxed it. r²SCAN at 500 eV (PAW, Γ point, dipole correction) then relaxed it for up to 12 steps, towards 0.12 eV/Å. Atoms tagged 0 stayed where the potentials put them, and those tagged 2 moved as one body. The undoped stacks' and crystalline oxides' values were calculated beforehand in the DFT code, with the same PAW files. A threshold shift is the vacuum step of a blank, which is the same stack with a layer of HfO₂, less this stack's.", "check_against_measurements": "This method missed its check: for six elements, differences between mean shifts were 0.32 V off, where 0.25 was allowed and predicting no change gives 0.44. That supports a large change's direction, and not its size. The other quantities are unchecked. No measured shift was compared for Mo. No measured shift was compared for Nb.", "limits": "There is no silicon channel, gate metal or fixed charge, and the layer was put at the interface by hand. The potentials have no explicit long-range electrostatics. PET-MAD's energies favour large dipoles more than r²SCAN's do, so it probably exaggerates differences between layers. The slab's free faces can set its gap. The melt's height is fixed by an assumed volume for each oxide, which the added thickness mostly repeats.", "note": "This is one small glass. Its step scatters from glass to glass by 0.6 to 1.2 V, depending on the layer, so only the mean of many is a prediction. A state's shares are as the DFT code divides it among the atoms, and another division would give other shares.", "zero_of_the_shifts": "The blank only adds HfO₂ to HfO₂, which should shift nothing, yet its vacuum step lies 0.26 ± 0.05 V from that of the stack with no layer, for an unknown cause. So the zero of these shifts is unsure by about that much, and those from the blank were mostly more negative than the measured ones. This layer's mean shift is negative from the blank and positive from the stack with no layer, so the calculation doesn't show which way it moves a threshold.", "threshold_shift_of_all_cells_V": {"mean": -0.178, "standard_error": 0.065, "cells": 124, "mean_from_the_stack_with_no_layer": 0.084}, "r2SCAN": {"vacuum_step_hafnia_less_silica_eV": -0.821, "slab_gap_eV": 2.024, "highest_filled_state_shares": {"O": 0.95, "Si": 0.0, "Hf": 0.05, "Nb": 0.0, "Mo": 0.0}, "lowest_empty_state_shares": {"O": 0.36, "Si": 0.01, "Hf": 0.01, "Nb": 0.09, "Mo": 0.53}, "threshold_shift_V": -0.823, "largest_force_left_eV_per_angstrom": 0.081, "dopants": {"Mo": {"effective_coordination_number": 4.57, "oxygen_bond_angstrom": 1.824, "share_of_its_oxygens_on_Si": 0.2, "share_of_its_oxygens_on_Hf": 0.2}, "Nb": {"effective_coordination_number": 4.71, "oxygen_bond_angstrom": 1.925, "share_of_its_oxygens_on_Si": 0.15, "share_of_its_oxygens_on_Hf": 0.46}}, "Si_O_Si_bridges": 45, "oxygens_on_one_Si": 6, "O_O_bonds": 0}, "structure_from_the_learned_potentials": {"cell_angstrom": [10.5, 10.5, 30.0], "elements": "O O O O O O Si Si Si O O O Si O Si Si Si Si O O O O O Si O O O Si O O Si O O O Si O O O Si O O Si O O O O O Si Si O Si O O O O O Si O O Si O Si O Si Si Si O O Si O O O O Hf Hf O Hf Hf O O Hf O O O Hf O O O O O O O Hf O Hf O O O O O Hf Hf O O O Hf Hf Hf O Hf O Hf O O O Hf O Hf O O O O O Hf O O O O O Hf O O Hf O Hf O O O Hf O O Hf Hf O O O O Nb O Nb Nb Mo O O O O O O O O O O Nb O Nb Mo Nb O O O O O O", "tags": "11001100000011010001100001110101101101101100000100001011100001010101011112222112122221212122212121222122211211112112121221211112221211111111221211111111111111111111111111111", "positions_angstrom": [[8.722, 4.326, 11.746], [3.176, 5.136, 10.502], [2.245, 6.961, 5.963], [9.739, 0.756, 5.176], [0.464, 1.151, 11.016], [5.135, 1.08, 12.152], [4.377, 3.445, 6.744], [8.325, 4.834, 6.525], [2.793, 5.748, 6.891], [3.972, 4.904, 6.112], [1.731, 2.239, 8.814], [9.006, 8.667, 5.504], [3.784, 1.01, 11.271], [2.612, 0.021, 11.814], [6.05, 4.673, 8.752], [6.68, 0.724, 11.787], [5.438, 9.182, 6.581], [8.047, 7.608, 6.301], [8.058, 1.578, 6.947], [1.059, 3.731, 10.9], [3.82, 7.647, 10.606], [2.16, 9.079, 7.714], [0.265, 2.458, 6.753], [9.608, 6.411, 8.536], [4.755, 3.789, 8.305], [7.044, 3.896, 9.764], [2.785, 7.547, 13.001], [1.115, 10.188, 11.25], [3.973, 8.956, 5.905], [7.639, 6.75, 11.991], [6.451, 1.424, 6.825], [7.621, 1.98, 11.422], [1.33, 5.821, 14.601], [10.213, 9.863, 7.383], [8.984, 5.919, 11.633], [9.506, 2.792, 9.684], [1.187, 9.284, 5.306], [5.523, 6.006, 9.462], [2.59, 3.93, 11.39], [9.506, 5.06, 7.637], [9.4, 6.191, 10.099], [6.328, 6.789, 12.919], [5.422, 9.258, 8.224], [1.712, 4.614, 7.363], [3.032, 2.526, 6.631], [6.487, 8.022, 6.174], [5.645, 2.652, 6.113], [3.941, 6.311, 9.678], [9.346, 2.083, 6.087], [3.34, 6.514, 8.204], [2.411, 8.58, 6.178], [6.914, 4.845, 7.372], [7.273, 0.133, 13.181], [8.411, 7.38, 7.91], [0.8, 9.433, 9.857], [6.607, 10.264, 10.462], [0.565, 2.445, 10.043], [0.404, 7.352, 8.307], [8.251, 6.157, 5.588], [1.647, 2.975, 7.385], [6.047, 0.08, 6.021], [4.171, 7.423, 12.178], [5.942, 1.275, 8.358], [8.233, 3.237, 10.63], [10.173, 9.781, 5.762], [5.545, 10.488, 9.239], [8.738, 3.546, 5.603], [4.104, 0.35, 9.842], [0.667, 8.96, 8.327], [2.557, 4.145, 13.006], [0.548, 9.157, 12.381], [3.346, 2.545, 11.118], [4.991, 5.991, 12.333], [1.991, 4.556, 23.291], [8.988, 4.549, 23.297], [0.239, 0.414, 23.0], [0.244, 7.139, 24.393], [7.093, 8.26, 20.704], [7.481, 1.476, 19.0], [7.242, 5.665, 23.013], [0.108, 8.165, 20.754], [7.242, 0.416, 23.006], [5.493, 5.995, 24.824], [0.223, 3.136, 22.809], [3.74, 1.886, 24.392], [9.026, 9.559, 21.178], [1.989, 0.746, 24.81], [0.511, 6.435, 19.869], [5.488, 3.184, 24.777], [5.782, 7.697, 19.349], [1.999, 8.439, 24.756], [3.758, 8.388, 22.804], [0.235, 1.887, 24.392], [4.902, 0.049, 14.861], [3.749, 7.141, 24.392], [9.091, 2.757, 17.035], [8.995, 8.436, 24.77], [5.944, 9.864, 21.094], [1.995, 5.999, 24.816], [1.983, 3.186, 24.759], [5.494, 9.801, 23.288], [7.262, 8.193, 17.41], [8.991, 0.741, 24.817], [3.744, 0.416, 22.998], [5.499, 8.437, 24.767], [7.212, 2.986, 20.654], [9.08, 0.352, 19.593], [5.494, 4.55, 23.3], [1.674, 9.502, 21.048], [3.81, 3.184, 20.756], [1.958, 4.29, 21.138], [4.169, 8.288, 18.159], [5.486, 0.741, 24.815], [5.296, 1.848, 17.656], [3.206, 6.715, 18.779], [7.238, 1.887, 24.399], [7.204, 1.268, 15.986], [8.99, 9.8, 23.29], [3.881, 9.998, 19.348], [8.997, 5.994, 24.821], [3.748, 3.137, 22.811], [7.127, 8.847, 15.393], [3.746, 5.663, 23.008], [1.955, 0.06, 19.323], [3.537, 2.93, 15.381], [5.554, 4.268, 21.184], [2.181, 1.754, 20.566], [8.982, 3.184, 24.775], [7.236, 3.134, 22.814], [1.992, 9.805, 23.284], [2.25, 9.165, 17.623], [0.24, 5.662, 23.007], [5.781, 0.241, 19.22], [9.161, 8.8, 16.958], [0.412, 2.895, 20.664], [8.738, 7.058, 20.664], [0.724, 6.775, 17.345], [8.891, 4.349, 21.111], [9.093, 5.491, 19.39], [0.112, 9.352, 19.036], [0.238, 8.386, 22.807], [7.246, 7.141, 24.399], [1.833, 5.385, 18.657], [7.248, 8.385, 22.809], [0.204, 1.434, 18.975], [5.294, 4.251, 17.283], [6.655, 6.262, 14.386], [0.341, 2.19, 16.985], [8.101, 6.5, 18.005], [0.475, 8.523, 16.993], [5.571, 5.518, 15.839], [6.577, 10.462, 14.924], [5.346, 1.907, 20.382], [7.632, 9.434, 19.069], [5.445, 7.124, 16.787], [0.14, 4.056, 18.986], [0.207, 0.554, 16.417], [0.834, 3.064, 15.085], [3.93, 5.403, 15.118], [2.041, 4.301, 16.856], [7.533, 3.991, 18.875], [7.119, 4.075, 15.766], [0.949, 7.617, 13.436], [10.168, 6.475, 12.604], [7.045, 2.977, 17.217], [2.139, 4.266, 14.835], [3.714, 2.858, 17.245], [2.376, 1.605, 17.685], [5.476, 8.241, 12.784], [0.706, 8.427, 15.035], [3.321, 3.868, 18.931], [5.66, 9.614, 17.479], [9.077, 1.821, 20.955]]}, "structure_after_r2SCAN": {"cell_angstrom": [10.5, 10.5, 30.0], "elements": "O O O O O O Si Si Si O O O Si O Si Si Si Si O O O O O Si O O O Si O O Si O O O Si O O O Si O O Si O O O O O Si Si O Si O O O O O Si O O Si O Si O Si Si Si O O Si O O O O Hf Hf O Hf Hf O O Hf O O O Hf O O O O O O O Hf O Hf O O O O O Hf Hf O O O Hf Hf Hf O Hf O Hf O O O Hf O Hf O O O O O Hf O O O O O Hf O O Hf O Hf O O O Hf O O Hf Hf O O O O Nb O Nb Nb Mo O O O O O O O O O O Nb O Nb Mo Nb O O O O O O", "tags": "11001100000011010001100001110101101101101100000100001011100001010101011112222112122221212122212121222122211211112112121221211112221211111111221211111111111111111111111111111", "positions_angstrom": [[8.702, 4.352, 11.755], [3.173, 5.176, 10.536], [2.245, 6.961, 5.963], [9.739, 0.756, 5.176], [0.457, 1.186, 11.012], [5.125, 1.138, 12.121], [4.377, 3.445, 6.744], [8.325, 4.834, 6.525], [2.793, 5.748, 6.891], [3.972, 4.904, 6.112], [1.731, 2.239, 8.814], [9.006, 8.667, 5.504], [3.768, 1.056, 11.25], [2.606, 0.057, 11.793], [6.05, 4.673, 8.752], [6.664, 0.751, 11.783], [5.438, 9.182, 6.581], [8.047, 7.608, 6.301], [8.058, 1.578, 6.947], [1.054, 3.771, 10.886], [3.838, 7.683, 10.571], [2.16, 9.079, 7.714], [0.265, 2.458, 6.753], [9.608, 6.411, 8.536], [4.755, 3.789, 8.305], [7.038, 3.9, 9.767], [2.794, 7.628, 12.958], [1.108, 10.223, 11.237], [3.973, 8.956, 5.905], [7.653, 6.806, 11.912], [6.451, 1.424, 6.825], [7.632, 1.985, 11.418], [1.396, 5.949, 14.57], [10.213, 9.863, 7.383], [8.992, 5.94, 11.625], [9.503, 2.826, 9.683], [1.187, 9.284, 5.306], [5.522, 6.008, 9.453], [2.572, 3.969, 11.424], [9.506, 5.06, 7.637], [9.425, 6.175, 10.091], [6.358, 6.876, 12.861], [5.422, 9.258, 8.224], [1.712, 4.614, 7.363], [3.032, 2.526, 6.631], [6.487, 8.022, 6.174], [5.645, 2.652, 6.113], [3.942, 6.323, 9.681], [9.346, 2.083, 6.087], [3.34, 6.514, 8.204], [2.411, 8.58, 6.178], [6.914, 4.845, 7.372], [7.227, 0.164, 13.191], [8.411, 7.38, 7.91], [0.801, 9.463, 9.844], [6.589, 10.272, 10.47], [0.564, 2.478, 10.041], [0.404, 7.352, 8.307], [8.251, 6.157, 5.588], [1.647, 2.975, 7.385], [6.047, 0.08, 6.021], [4.186, 7.483, 12.148], [5.942, 1.275, 8.358], [8.232, 3.256, 10.637], [10.173, 9.781, 5.762], [5.534, 10.492, 9.241], [8.738, 3.546, 5.603], [4.095, 0.38, 9.828], [0.667, 8.96, 8.327], [2.514, 4.167, 13.033], [0.522, 9.208, 12.364], [3.324, 2.587, 11.112], [5.022, 6.058, 12.31], [1.981, 4.715, 23.248], [8.978, 4.709, 23.255], [0.229, 0.574, 22.957], [0.234, 7.299, 24.35], [7.076, 8.415, 20.672], [7.45, 1.609, 19.002], [7.232, 5.824, 22.97], [0.082, 8.311, 20.721], [7.232, 0.575, 22.964], [5.484, 6.155, 24.781], [0.214, 3.296, 22.766], [3.73, 2.046, 24.35], [9.002, 9.708, 21.141], [1.979, 0.906, 24.767], [0.503, 6.567, 19.895], [5.478, 3.343, 24.734], [5.799, 7.869, 19.263], [1.989, 8.599, 24.713], [3.748, 8.548, 22.761], [0.226, 2.047, 24.349], [4.801, 0.014, 14.779], [3.739, 7.301, 24.349], [9.039, 2.697, 17.035], [8.985, 8.596, 24.727], [5.912, 9.997, 21.058], [1.985, 6.159, 24.773], [1.973, 3.345, 24.716], [5.485, 9.96, 23.245], [7.221, 8.291, 17.409], [8.981, 0.901, 24.774], [3.734, 0.575, 22.955], [5.489, 8.597, 24.724], [7.2, 3.133, 20.622], [9.056, 0.497, 19.562], [5.484, 4.71, 23.257], [1.658, 9.658, 21.004], [3.827, 3.307, 20.733], [1.947, 4.451, 21.059], [4.127, 8.436, 18.11], [5.476, 0.9, 24.772], [5.26, 1.993, 17.699], [3.185, 6.948, 18.937], [7.228, 2.047, 24.357], [7.028, 1.422, 15.894], [8.98, 9.96, 23.248], [3.86, 10.155, 19.291], [8.987, 6.153, 24.778], [3.738, 3.296, 22.768], [7.101, 8.939, 15.399], [3.736, 5.823, 22.965], [1.938, 0.186, 19.311], [3.58, 3.017, 15.359], [5.554, 4.413, 21.132], [2.169, 1.908, 20.498], [8.972, 3.344, 24.732], [7.226, 3.294, 22.772], [1.983, 9.965, 23.241], [2.23, 9.298, 17.58], [0.231, 5.821, 22.964], [5.763, 0.37, 19.193], [9.13, 8.832, 16.951], [0.403, 3.06, 20.602], [8.718, 7.227, 20.539], [0.721, 6.904, 17.391], [8.896, 4.508, 21.041], [9.102, 5.634, 19.314], [0.094, 9.478, 18.994], [0.228, 8.546, 22.764], [7.237, 7.301, 24.356], [1.888, 5.554, 18.732], [7.238, 8.545, 22.766], [0.193, 1.545, 18.933], [5.307, 4.369, 17.178], [6.742, 6.403, 14.334], [0.302, 2.118, 16.909], [8.036, 6.561, 17.913], [0.446, 8.64, 16.964], [5.652, 5.663, 15.77], [6.474, 10.517, 14.912], [5.342, 2.033, 20.388], [7.619, 9.578, 19.029], [5.368, 7.246, 16.734], [0.17, 4.209, 18.899], [0.176, 0.464, 16.373], [0.914, 3.232, 15.314], [4.084, 5.476, 14.916], [2.396, 4.743, 16.792], [7.529, 4.108, 18.827], [7.242, 4.258, 15.792], [0.953, 7.665, 13.409], [10.175, 6.497, 12.594], [7.066, 3.09, 17.176], [2.244, 4.429, 14.909], [3.74, 3.026, 17.22], [2.277, 1.848, 17.576], [5.495, 8.318, 12.72], [0.689, 8.476, 15.002], [3.352, 4.011, 18.917], [5.633, 9.767, 17.421], [9.08, 1.975, 20.91]]}, "run_times": ["melt and quench of 2 cells with the learned potential PET-MAD, 64 runs (173 atoms): 2,499 to 8,274 s each on 4 vCPUs (AMD EPYC, Intel Xeon).", "r²SCAN relaxation, 127 runs (173 atoms): 129 to 1,338 s each on 16 vCPUs (AMD EPYC, Intel Xeon).", "HSE06 single point, 4 runs (173 atoms): 445 to 1,099 s each on 16 vCPUs (AMD EPYC, Intel Xeon)."]}